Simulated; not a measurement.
{"subject": "A step of wet etching: the Si–O bond of SiF₃–OSiH₃, attacked in water by water, helped by HF, with 3 further water molecules", "context": "The cluster is a free molecule that stands for one site of SiO₂, with no lattice to hold it. The etchant is met in dilute HF. Clusters and etchants are crossed systematically, so this needn't be a workable etch, and one step's rate isn't a film's etch rate.", "cluster_smiles": "F[Si:1](F)(F)[O:2][SiH3]", "etchant_smiles": "[OH2:3].F", "numbered_atoms": "1 is the centre, 2 leaves it, and 3 or an atom like it attacks. Protons on N, O, S and halogens are free to move, so the names are of the starting forms.", "total_charge": 0, "method": {"search": "A learned potential (OrbMol-v2), with a correction for the solvent that we fitted to DFT, searched at random for the complexes, intermediates and saddles, with protons passing directly or by way of the other molecules. It kept only paths on which the named etchant breaks the named bond, though a water may bind the centre too, and which leave the cluster's other bonds whole. So an attack by another of the molecules, on another bond or on a capping group may be faster. Most of that search ran on a quicker network that we taught to copy the potential, which then refined the lowest. All structures are closed shells, so no path by way of radicals, or of the solid's own electrons and holes, was searched.", "structures_and_vibrations": "B3LYP-D4 in PySCF, in a C-PCM continuum of water with SMD's radii (but at least 2 Å for metals), then converged the lowest candidates, followed each saddle downhill to both its ends by relaxations in short steps, and gave the vibrations, by differences of its forces. Its basis is def2-SVP on H to F, and def2-TZVP on heavier atoms without the main groups' f functions, with diffuse functions on N, chalcogens and halogens. Every structure, vibration and energy here is from DFT or beyond. ", "energies": "Final energies are single points by PySCF, in the def2-TZVPD basis with density fitting, in SMD's continuum of water at 25 °C, with SMD18's radii for Br and I and at least 2 Å for each metal. Elements past Kr have def2's scalar-relativistic core potentials, and there is no other relativity, no spin–orbit coupling and no counterpoise correction. The second continuum is C-PCM, with 1.2 times the van der Waals radii (1.32 Å for H, and at least 2.4 Å for metals) and no surface tensions. The values in a vacuum are on the same structures. There most ions with two or more negative charges don't bind their last electrons, which only the basis holds in. CCSD(T) is a composite estimate of its basis limit in a vacuum, with ωB97M-V's solvation energy added: Hartree–Fock in quadruple zeta, MP2's correlation extrapolated from triple and quadruple zeta (both by PySCF), and Psi4's DLPNO-CCSD(T) less its local MP2 in triple zeta, with its normal cut-offs, but for a tight one on pairs and looser ones on triples. The bases are jun-cc-pV(n+d)Z for H, B to F and Al to Cl, cc-pwCVnZ for the d block, and aug-cc-pwCVnZ less its highest diffuse shell for the heavier p block, with core potentials from Cu on. The d block's outer cores and the heavier p block's d shells are correlated, and other cores are frozen. On 14 small reactions of ours, the local approximation was 0.014 eV (0.6% of their mean size) from canonical CCSD(T) on average, and at most 0.04 eV (3%), and bound every complex a little too weakly.", "charges_and_bond_orders": "Charges, Wiberg's bond orders (both in intrinsic atomic orbitals) and frontier levels are ωB97M-V's in SMD. Atoms are numbered by their lines in that point's own structure, and angles are in degrees.", "free_energies": "A free energy adds to each method's energy the zero-point and thermal terms of a rigid rotor and harmonic oscillator, with Grimme's free-rotor entropy for soft modes, at 1 mol/L. Each state is the lowest arrangement that was found for it, with no symmetry number or entropy of conformers, so values are for one bond. Changes of conformer and of hydrogen bonds, the moves of protons away from an intermediate's centre or within the reactants' and products' complexes, and a metal's uptake of water are all taken to be fast.", "barriers_and_rates": "The barrier is the largest rise in free energy along the path, from the separate reactants, their complex, or any intermediate that is reached before that rise's top. B3LYP-D4, with estimated thermal terms, judges which minima off the path are so reached. But where such a minimum seemed deep enough to raise the barrier, and its way in lay within about 30 kJ/mol of that top, ωB97M-V at 25 °C settles it for all methods. Every method's barrier is along the path that is lowest by ωB97M-V, which needn't be its own lowest. Rates are Eyring's, with no tunnelling or recrossing. The continuum is that of pure water at 25 °C at every temperature, which is a rough stand-in for a hot or concentrated bath, and its own entropy is counted in the energy. Bringing molecules together costs a gas's entropy here, so a barrier from the separate reactants probably grows too fast with temperature, by roughly 15 kJ/mol in 100 K, and these rates give no reliable activation energy. One sort of minimum off the path doesn't count towards the barrier: one with another of the molecules on its centre, if breaking the named bond from there was found to be clearly easier than returning to the path."}, "known_errors": "These calculations missed their check against measurements, in every method. On 31 measured rates of molecules in water, ωB97M-V's barriers are 13 kJ/mol (17%) off on average, which is over a hundredfold in rate. It orders 49 of 53 clearly different pairs of molecules' rates rightly, but its differences are about as far off as the measured ones are large. Against 19 etch rates of Si, Ge and their compounds, each taken as one site's barrier, it's 27 kJ/mol (30%) off, and orders only 16 of 21 clear pairs rightly, so it doesn't predict selectivities. Its 22 activation energies are 30 kJ/mol (51%) too low on average. No molecule tested an oxidation, fluoride's attack on Si, or any bond of Si or Ge but Si–O, and nothing tested HfO₂, ZrO₂, a low-k film or any III–V compound but AlN. For Si–O bonds, ωB97M-V's barriers are 13 kJ/mol (19%) too high on average for four methylsiloxanes with H₃O⁺ and OH⁻, but 30 (30%) too low against six etch rates of silica. Water's own path also runs in such a bath, so a barrier above water's doesn't mean that this etchant slows the step. In our own tests, three new searches in place of the one, with an earlier and less thorough way of following them up, moved 102 barriers by 4 kJ/mol (6%) on average, 13 of them by over 10, and by at most 26. Converging and vibrating the structures again in a triple-zeta basis on every atom moved 21 smaller cases' barriers by 1.2 kJ/mol (1.4%) on average, and by at most 4. The forces leave out the grid's response. Adding it, on a finer grid, moved 34 structures' free energies by 0.3 kJ/mol on average (0.4% of a typical barrier), and by at most 3.", "separate_reactants": {"about": "The zero of every level is the cluster alone at 1 mol/L, and the etchant together with its waters at 1 mol/L, each in the continuum.", "cluster": {"centre": "Si2", "centre's_charge": 2.16, "centre's_neighbours": [{"atoms": "Si2–O5", "group": "O(Si), which leaves", "length_ang": 1.569, "bond_order": 0.81, "charge": -1.02, "hydrogen_bonds_accepted": 0}, {"atoms": "Si2–F1", "group": "F", "length_ang": 1.585, "bond_order": 0.66, "charge": -0.57, "hydrogen_bonds_accepted": 0, "angle_from_the_leaving_atom": 112}, {"atoms": "Si2–F3", "group": "F", "length_ang": 1.586, "bond_order": 0.66, "charge": -0.57, "hydrogen_bonds_accepted": 0, "angle_from_the_leaving_atom": 112}, {"atoms": "Si2–F4", "group": "F", "length_ang": 1.586, "bond_order": 0.66, "charge": -0.57, "hydrogen_bonds_accepted": 0, "angle_from_the_leaving_atom": 112}], "highest_filled_eV": -11.712, "lowest_empty_eV": 0.612}, "etchant_with_its_waters": {"molecules": "HF + 4 H₂O", "highest_filled_eV": -11.544, "imaginary_modes_counted_as_real_per_cm": ["13i"]}}, "mechanism": "associative: the centre takes a new group, and the bond breaks afterwards", "lowest_path_found": [{"point": "the reactants' complex", "molecules": "Si₂H₃OF₃ + HF + 4 H₂O", "free_energy_at_25_C_kJ_per_mol": {"ωB97M-V": 26.0, "PBE0-D3(BJ)": 29.7, "r²SCAN-D4": 23.6, "LC-ωPBE-D3(BJ)": 30.2, "CCSD(T)": 30.4, "ωB97M-V in C-PCM": 29.7}, "energy_without_thermal_terms_by_ωB97M-V_kJ_per_mol": -27.3, "centre": "Si2", "centre's_charge": 2.12, "centre's_neighbours": [{"atoms": "Si2–O5", "group": "O(Si), which leaves", "length_ang": 1.579, "bond_order": 0.8, "charge": -1.02, "hydrogen_bonds_accepted": 0}, {"atoms": "Si2–F1", "group": "F", "length_ang": 1.584, "bond_order": 0.66, "charge": -0.56, "hydrogen_bonds_accepted": 0, "angle_from_the_leaving_atom": 115}, {"atoms": "Si2–F3", "group": "F", "length_ang": 1.585, "bond_order": 0.66, "charge": -0.57, "hydrogen_bonds_accepted": 0, "angle_from_the_leaving_atom": 115}, {"atoms": "Si2–F4", "group": "F", "length_ang": 1.593, "bond_order": 0.65, "charge": -0.57, "hydrogen_bonds_accepted": 0, "angle_from_the_leaving_atom": 108}], "imaginary_modes_counted_as_real_per_cm": ["2i"]}, {"point": "saddle 1", "what": "Between the two ends of its descents, Si2–O10 forms.", "unstable_mode_per_cm": "49i", "that_mode_mostly_changes": ["Si2–O10"], "free_energy_at_25_C_kJ_per_mol": {"ωB97M-V": 37.4, "PBE0-D3(BJ)": 39.8, "r²SCAN-D4": 35.7, "LC-ωPBE-D3(BJ)": 40.2, "CCSD(T)": 44.3, "ωB97M-V in C-PCM": 41.9}, "energy_without_thermal_terms_by_ωB97M-V_kJ_per_mol": -21.9, "centre": "Si2", "centre's_charge": 2.1, "centre's_neighbours": [{"atoms": "Si2–O5", "group": "O(Si), which leaves", "length_ang": 1.583, "bond_order": 0.78, "charge": -1.02, "hydrogen_bonds_accepted": 0}, {"atoms": "Si2–F1", "group": "F", "length_ang": 1.609, "bond_order": 0.62, "charge": -0.59, "hydrogen_bonds_accepted": 0, "angle_from_the_leaving_atom": 106}, {"atoms": "Si2–F3", "group": "F", "length_ang": 1.589, "bond_order": 0.65, "charge": -0.57, "hydrogen_bonds_accepted": 0, "angle_from_the_leaving_atom": 117}, {"atoms": "Si2–F4", "group": "F", "length_ang": 1.589, "bond_order": 0.65, "charge": -0.57, "hydrogen_bonds_accepted": 0, "angle_from_the_leaving_atom": 116}, {"atoms": "Si2–O10", "group": "OH₂", "length_ang": 2.531, "bond_order": 0.13, "charge": -0.72, "hydrogen_bonds_accepted": 1, "angle_from_the_leaving_atom": 78}], "other_imaginary_modes_counted_as_real_per_cm": ["12i"]}, {"point": "intermediate 1", "what": "an adduct", "molecules": "Si₂H₅O₂F₃ + HF + 3 H₂O", "free_energy_at_25_C_kJ_per_mol": {"ωB97M-V": 15.6, "PBE0-D3(BJ)": 17.6, "r²SCAN-D4": 8.6, "LC-ωPBE-D3(BJ)": 14.1, "CCSD(T)": 25.7, "ωB97M-V in C-PCM": 25.3}, "energy_without_thermal_terms_by_ωB97M-V_kJ_per_mol": -44.1, "centre": "Si2", "centre's_charge": 2.03, "centre's_neighbours": [{"atoms": "Si2–O5", "group": "O(Si), which leaves", "length_ang": 1.661, "bond_order": 0.67, "charge": -1.01, "hydrogen_bonds_accepted": 1}, {"atoms": "Si2–F1", "group": "F", "length_ang": 1.673, "bond_order": 0.53, "charge": -0.64, "hydrogen_bonds_accepted": 0, "angle_from_the_leaving_atom": 92}, {"atoms": "Si2–F3", "group": "F", "length_ang": 1.689, "bond_order": 0.52, "charge": -0.63, "hydrogen_bonds_accepted": 0, "angle_from_the_leaving_atom": 93}, {"atoms": "Si2–F4", "group": "F", "length_ang": 1.632, "bond_order": 0.61, "charge": -0.59, "hydrogen_bonds_accepted": 0, "angle_from_the_leaving_atom": 119}, {"atoms": "Si2–O11", "group": "OH₂", "length_ang": 1.719, "bond_order": 0.57, "charge": -0.73, "hydrogen_bonds_accepted": 0, "angle_from_the_leaving_atom": 119}], "imaginary_modes_counted_as_real_per_cm": ["33i"]}, {"point": "saddle 2", "what": "Between the two ends of its descents, H16 moves from O7 to O10 and H17 moves from F8 to O11.", "unstable_mode_per_cm": "390i", "that_mode_mostly_changes": ["O7–H16", "O10–H16"], "free_energy_at_25_C_kJ_per_mol": {"ωB97M-V": 26.3, "PBE0-D3(BJ)": 26.5, "r²SCAN-D4": 15.6, "LC-ωPBE-D3(BJ)": 24.3, "CCSD(T)": 41.6, "ωB97M-V in C-PCM": 40.6}, "energy_without_thermal_terms_by_ωB97M-V_kJ_per_mol": -37.4, "centre": "Si2", "centre's_charge": 2.01, "centre's_neighbours": [{"atoms": "Si2–O5", "group": "O(Si), which leaves", "length_ang": 1.664, "bond_order": 0.67, "charge": -1.02, "hydrogen_bonds_accepted": 1}, {"atoms": "Si2–F1", "group": "F", "length_ang": 1.686, "bond_order": 0.52, "charge": -0.64, "hydrogen_bonds_accepted": 0, "angle_from_the_leaving_atom": 92}, {"atoms": "Si2–F3", "group": "F", "length_ang": 1.694, "bond_order": 0.51, "charge": -0.64, "hydrogen_bonds_accepted": 0, "angle_from_the_leaving_atom": 93}, {"atoms": "Si2–F4", "group": "F", "length_ang": 1.635, "bond_order": 0.61, "charge": -0.59, "hydrogen_bonds_accepted": 0, "angle_from_the_leaving_atom": 120}, {"atoms": "Si2–O7", "group": "OH", "length_ang": 1.707, "bond_order": 0.61, "charge": -0.79, "hydrogen_bonds_accepted": 1, "angle_from_the_leaving_atom": 117}], "other_changing_bonds": [{"atoms": "O7–H16", "length_ang": 1.239, "bond_order": 0.38}, {"atoms": "F8–H17", "length_ang": 1.056, "bond_order": 0.5}, {"atoms": "O10–H16", "length_ang": 1.177, "bond_order": 0.45}, {"atoms": "O11–H17", "length_ang": 1.332, "bond_order": 0.32}]}, {"point": "intermediate 2", "what": "an adduct", "molecules": "Si₂H₄O₂F₃⁻ + HF + H₃O⁺ + 2 H₂O", "free_energy_at_25_C_kJ_per_mol": {"ωB97M-V": 16.6, "PBE0-D3(BJ)": 17.5, "r²SCAN-D4": 8.8, "LC-ωPBE-D3(BJ)": 14.4, "CCSD(T)": 30.1, "ωB97M-V in C-PCM": 29.8}, "energy_without_thermal_terms_by_ωB97M-V_kJ_per_mol": -47.3, "centre": "Si2", "centre's_charge": 2.01, "centre's_neighbours": [{"atoms": "Si2–O5", "group": "O(Si), which leaves", "length_ang": 1.673, "bond_order": 0.65, "charge": -1.0, "hydrogen_bonds_accepted": 1}, {"atoms": "Si2–F1", "group": "F", "length_ang": 1.683, "bond_order": 0.52, "charge": -0.64, "hydrogen_bonds_accepted": 0, "angle_from_the_leaving_atom": 91}, {"atoms": "Si2–F3", "group": "F", "length_ang": 1.709, "bond_order": 0.5, "charge": -0.64, "hydrogen_bonds_accepted": 0, "angle_from_the_leaving_atom": 91}, {"atoms": "Si2–F4", "group": "F", "length_ang": 1.638, "bond_order": 0.6, "charge": -0.6, "hydrogen_bonds_accepted": 0, "angle_from_the_leaving_atom": 118}, {"atoms": "Si2–O11", "group": "OH", "length_ang": 1.684, "bond_order": 0.66, "charge": -0.85, "hydrogen_bonds_accepted": 1, "angle_from_the_leaving_atom": 121}]}, {"point": "saddle 3", "what": "Between the two ends of its descents, H19 moves from O9 to O5 and H23 moves from O11 to F8.", "unstable_mode_per_cm": "388i", "that_mode_mostly_changes": ["O9–H19", "O5–H19"], "free_energy_at_25_C_kJ_per_mol": {"ωB97M-V": 33.8, "PBE0-D3(BJ)": 30.9, "r²SCAN-D4": 23.2, "LC-ωPBE-D3(BJ)": 28.8, "CCSD(T)": 48.4, "ωB97M-V in C-PCM": 43.6}, "energy_without_thermal_terms_by_ωB97M-V_kJ_per_mol": -21.9, "note": "By ωB97M-V, with the thermal terms, it lies under a neighbouring minimum, and so is no barrier from that side.", "centre": "Si2", "centre's_charge": 2.03, "centre's_neighbours": [{"atoms": "Si2–O5", "group": "OH(Si), which leaves", "length_ang": 1.816, "bond_order": 0.46, "charge": -0.9, "hydrogen_bonds_accepted": 0}, {"atoms": "Si2–F1", "group": "F", "length_ang": 1.635, "bond_order": 0.59, "charge": -0.59, "hydrogen_bonds_accepted": 0, "angle_from_the_leaving_atom": 87}, {"atoms": "Si2–F3", "group": "F", "length_ang": 1.627, "bond_order": 0.6, "charge": -0.59, "hydrogen_bonds_accepted": 0, "angle_from_the_leaving_atom": 89}, {"atoms": "Si2–F4", "group": "F", "length_ang": 1.676, "bond_order": 0.55, "charge": -0.63, "hydrogen_bonds_accepted": 0, "angle_from_the_leaving_atom": 178}, {"atoms": "Si2–O10", "group": "OH", "length_ang": 1.658, "bond_order": 0.71, "charge": -0.88, "hydrogen_bonds_accepted": 1, "angle_from_the_leaving_atom": 88}], "other_changing_bonds": [{"atoms": "O5–H19", "length_ang": 1.173, "bond_order": 0.44}, {"atoms": "F8–H23", "length_ang": 1.071, "bond_order": 0.48}, {"atoms": "O9–H19", "length_ang": 1.242, "bond_order": 0.38}, {"atoms": "O11–H23", "length_ang": 1.298, "bond_order": 0.34}], "other_imaginary_modes_counted_as_real_per_cm": ["4i"]}, {"point": "intermediate 3", "what": "an adduct", "molecules": "Si₂H₅O₂F₃ + HF + 3 H₂O", "free_energy_at_25_C_kJ_per_mol": {"ωB97M-V": 35.8, "PBE0-D3(BJ)": 39.0, "r²SCAN-D4": 29.3, "LC-ωPBE-D3(BJ)": 37.4, "CCSD(T)": 47.1, "ωB97M-V in C-PCM": 45.7}, "energy_without_thermal_terms_by_ωB97M-V_kJ_per_mol": -29.0, "centre": "Si2", "centre's_charge": 2.03, "centre's_neighbours": [{"atoms": "Si2–O5", "group": "OH(Si), which leaves", "length_ang": 1.903, "bond_order": 0.39, "charge": -0.86, "hydrogen_bonds_accepted": 0}, {"atoms": "Si2–F1", "group": "F", "length_ang": 1.628, "bond_order": 0.59, "charge": -0.58, "hydrogen_bonds_accepted": 0, "angle_from_the_leaving_atom": 85}, {"atoms": "Si2–F3", "group": "F", "length_ang": 1.658, "bond_order": 0.56, "charge": -0.62, "hydrogen_bonds_accepted": 0, "angle_from_the_leaving_atom": 175}, {"atoms": "Si2–F4", "group": "F", "length_ang": 1.622, "bond_order": 0.61, "charge": -0.59, "hydrogen_bonds_accepted": 0, "angle_from_the_leaving_atom": 86}, {"atoms": "Si2–O7", "group": "OH", "length_ang": 1.637, "bond_order": 0.75, "charge": -0.9, "hydrogen_bonds_accepted": 1, "angle_from_the_leaving_atom": 91}]}, {"point": "saddle 4", "what": "Between the two ends of its descents, Si2–O5 breaks.", "unstable_mode_per_cm": "48i", "that_mode_mostly_changes": ["Si2–O5"], "free_energy_at_25_C_kJ_per_mol": {"ωB97M-V": 43.6, "PBE0-D3(BJ)": 45.7, "r²SCAN-D4": 33.9, "LC-ωPBE-D3(BJ)": 47.6, "CCSD(T)": 56.1, "ωB97M-V in C-PCM": 54.0}, "energy_without_thermal_terms_by_ωB97M-V_kJ_per_mol": -16.6, "centre": "Si2", "centre's_charge": 2.08, "centre's_neighbours": [{"atoms": "Si2–O5", "group": "OH(Si), which leaves", "length_ang": 2.534, "bond_order": 0.13, "charge": -0.89, "hydrogen_bonds_accepted": 0}, {"atoms": "Si2–F1", "group": "F", "length_ang": 1.594, "bond_order": 0.64, "charge": -0.56, "hydrogen_bonds_accepted": 0, "angle_from_the_leaving_atom": 75}, {"atoms": "Si2–F3", "group": "F", "length_ang": 1.609, "bond_order": 0.62, "charge": -0.59, "hydrogen_bonds_accepted": 0, "angle_from_the_leaving_atom": 173}, {"atoms": "Si2–F4", "group": "F", "length_ang": 1.592, "bond_order": 0.65, "charge": -0.57, "hydrogen_bonds_accepted": 0, "angle_from_the_leaving_atom": 76}, {"atoms": "Si2–O9", "group": "OH", "length_ang": 1.593, "bond_order": 0.83, "charge": -0.91, "hydrogen_bonds_accepted": 1, "angle_from_the_leaving_atom": 84}]}, {"point": "the products' complex", "molecules": "SiH₂O₂F₃⁻ + SiH₄O + HF + H₃O⁺ + H₂O", "free_energy_at_25_C_kJ_per_mol": {"ωB97M-V": 26.8, "PBE0-D3(BJ)": 26.8, "r²SCAN-D4": 20.6, "LC-ωPBE-D3(BJ)": 25.2, "CCSD(T)": 37.1, "ωB97M-V in C-PCM": 36.2}, "energy_without_thermal_terms_by_ωB97M-V_kJ_per_mol": -34.1, "centre": "Si2", "centre's_charge": 2.03, "centre's_neighbours": [{"atoms": "Si2–O5", "group": "OH(Si), which leaves", "length_ang": 4.422, "bond_order": 0, "charge": -0.87, "hydrogen_bonds_accepted": 1}, {"atoms": "Si2–F1", "group": "F", "length_ang": 1.635, "bond_order": 0.6, "charge": -0.6, "hydrogen_bonds_accepted": 0}, {"atoms": "Si2–F3", "group": "F", "length_ang": 1.679, "bond_order": 0.52, "charge": -0.65, "hydrogen_bonds_accepted": 0}, {"atoms": "Si2–F4", "group": "F", "length_ang": 1.697, "bond_order": 0.52, "charge": -0.65, "hydrogen_bonds_accepted": 0}, {"atoms": "Si2–O9", "group": "OH", "length_ang": 1.68, "bond_order": 0.66, "charge": -0.86, "hydrogen_bonds_accepted": 1}, {"atoms": "Si2–O11", "group": "OH", "length_ang": 1.692, "bond_order": 0.63, "charge": -0.83, "hydrogen_bonds_accepted": 1}], "imaginary_modes_counted_as_real_per_cm": ["25i", "13i"]}], "barrier": {"at_25_C_kJ_per_mol": {"ωB97M-V": 43.6, "PBE0-D3(BJ)": 45.7, "r²SCAN-D4": 35.7, "LC-ωPBE-D3(BJ)": 47.6, "CCSD(T)": 56.1, "ωB97M-V in C-PCM": 54.0}, "range_over_the_methods_kJ_per_mol": 20.4, "that_range_as_percent_of_ωB97M-V's_barrier": 47, "by_ωB97M-V_it_runs": "from the separate reactants to saddle 4", "its_parts_by_ωB97M-V_kJ_per_mol": {"energy_in_a_vacuum": 2.8, "the_continuum": -19.4, "zero_point_energy": 3.3, "thermal_enthalpy": -2.5, "minus_T_times_entropy": 59.4}, "the_same_rise_by_the_structures'_B3LYP-D4_kJ_per_mol": 43.8}, "rates": [{"celsius": 25, "barrier_by_ωB97M-V_kJ_per_mol": 43.6, "log10_of_the_rate_per_second_with_1_mol_per_L_of_etchant": {"ωB97M-V": 5.2, "PBE0-D3(BJ)": 4.8, "r²SCAN-D4": 6.5, "LC-ωPBE-D3(BJ)": 4.5, "CCSD(T)": 3.0, "ωB97M-V in C-PCM": 3.3}, "log10_of_the_dilute_rate_constant_from_the_separate_reactants_by_ωB97M-V_L_per_mol_s": 5.2}, {"celsius": 80, "barrier_by_ωB97M-V_kJ_per_mol": 54.7, "log10_of_the_rate_per_second_with_1_mol_per_L_of_etchant": {"ωB97M-V": 4.8, "PBE0-D3(BJ)": 4.5, "r²SCAN-D4": 6.1, "LC-ωPBE-D3(BJ)": 4.2, "CCSD(T)": 2.9, "ωB97M-V in C-PCM": 3.2}}], "another_path": {"mechanism": "associative: the centre takes a new group, and the bond breaks afterwards", "points": ["the reactants' complex", "saddle 1", "intermediate 1", "saddle 2", "intermediate 2", {"point": "saddle 5", "what": "Between the two ends of its descents, Si2–O5 breaks, H17 moves from O10 to F8 and H18 moves from F8 to O5.", "unstable_mode_per_cm": "122i", "that_mode_mostly_changes": ["Si2–O5"], "free_energy_at_25_C_kJ_per_mol": {"ωB97M-V": 46.9, "PBE0-D3(BJ)": 51.1, "r²SCAN-D4": 42.4, "LC-ωPBE-D3(BJ)": 51.3, "CCSD(T)": 57.9, "ωB97M-V in C-PCM": 54.9}, "energy_without_thermal_terms_by_ωB97M-V_kJ_per_mol": -15.0, "centre": "Si2", "centre's_charge": 2.06, "centre's_neighbours": [{"atoms": "Si2–O5", "group": "OH(Si), which leaves", "length_ang": 2.222, "bond_order": 0.23, "charge": -0.86, "hydrogen_bonds_accepted": 0}, {"atoms": "Si2–F1", "group": "F", "length_ang": 1.605, "bond_order": 0.62, "charge": -0.57, "hydrogen_bonds_accepted": 0, "angle_from_the_leaving_atom": 80}, {"atoms": "Si2–F3", "group": "F", "length_ang": 1.627, "bond_order": 0.6, "charge": -0.6, "hydrogen_bonds_accepted": 0, "angle_from_the_leaving_atom": 175}, {"atoms": "Si2–F4", "group": "F", "length_ang": 1.603, "bond_order": 0.63, "charge": -0.58, "hydrogen_bonds_accepted": 0, "angle_from_the_leaving_atom": 81}, {"atoms": "Si2–O9", "group": "OH", "length_ang": 1.61, "bond_order": 0.8, "charge": -0.91, "hydrogen_bonds_accepted": 1, "angle_from_the_leaving_atom": 85}], "other_changing_bonds": [{"atoms": "F8–H17", "length_ang": 1.078, "bond_order": 0.47}, {"atoms": "O10–H17", "length_ang": 1.295, "bond_order": 0.35}]}, "the products' complex"], "barrier_at_25_C_kJ_per_mol": {"ωB97M-V": 46.9, "PBE0-D3(BJ)": 51.1, "r²SCAN-D4": 42.4, "LC-ωPBE-D3(BJ)": 51.3, "CCSD(T)": 57.9, "ωB97M-V in C-PCM": 54.9}}, "other_minima": [{"point": "intermediate 4", "what": "an adduct", "molecules": "Si₂H₃OF₄⁻ + H₃O⁺ + 3 H₂O", "free_energy_at_25_C_kJ_per_mol": {"ωB97M-V": -7.6, "PBE0-D3(BJ)": -3.5, "r²SCAN-D4": -13.1, "LC-ωPBE-D3(BJ)": -4.7, "CCSD(T)": 3.1, "ωB97M-V in C-PCM": 8.8}, "energy_without_thermal_terms_by_ωB97M-V_kJ_per_mol": -77.1, "centre": "Si2", "centre's_charge": 2.04, "centre's_neighbours": [{"atoms": "Si2–O5", "group": "O(Si), which leaves", "length_ang": 1.659, "bond_order": 0.67, "charge": -1.01, "hydrogen_bonds_accepted": 1}, {"atoms": "Si2–F1", "group": "F", "length_ang": 1.699, "bond_order": 0.51, "charge": -0.61, "hydrogen_bonds_accepted": 1, "angle_from_the_leaving_atom": 91}, {"atoms": "Si2–F3", "group": "F", "length_ang": 1.631, "bond_order": 0.61, "charge": -0.59, "hydrogen_bonds_accepted": 0, "angle_from_the_leaving_atom": 121}, {"atoms": "Si2–F4", "group": "F", "length_ang": 1.691, "bond_order": 0.52, "charge": -0.63, "hydrogen_bonds_accepted": 0, "angle_from_the_leaving_atom": 92}, {"atoms": "Si2–F8", "group": "F", "length_ang": 1.644, "bond_order": 0.58, "charge": -0.58, "hydrogen_bonds_accepted": 1, "angle_from_the_leaving_atom": 119}]}], "ways_into_side_wells": [{"from": "the reactants' complex", "to": "intermediate 4", "point": "held point 1", "what": "No lower saddle was found for this part, in which Si2–F8 forms and H18 moves from F8 to O10. In its place this is the structure relaxed with Si2–F8 held apart, from which DFT falls to the bonded side when it's let go.", "force_left_on_that_bond_eV_per_ang": 0.07, "free_energy_at_25_C_kJ_per_mol": {"ωB97M-V": 23.9, "PBE0-D3(BJ)": 27.4, "r²SCAN-D4": 19.6, "LC-ωPBE-D3(BJ)": 26.3, "CCSD(T)": 28.1, "ωB97M-V in C-PCM": 32.9}, "energy_without_thermal_terms_by_ωB97M-V_kJ_per_mol": -26.6, "note": "By ωB97M-V, with the thermal terms, it lies under a neighbouring minimum, and so is no barrier from that side.", "centre": "Si2", "centre's_charge": 2.13, "centre's_neighbours": [{"atoms": "Si2–O5", "group": "O(Si), which leaves", "length_ang": 1.574, "bond_order": 0.81, "charge": -1.02, "hydrogen_bonds_accepted": 0}, {"atoms": "Si2–F1", "group": "F", "length_ang": 1.584, "bond_order": 0.66, "charge": -0.56, "hydrogen_bonds_accepted": 0, "angle_from_the_leaving_atom": 113}, {"atoms": "Si2–F3", "group": "F", "length_ang": 1.586, "bond_order": 0.66, "charge": -0.56, "hydrogen_bonds_accepted": 0, "angle_from_the_leaving_atom": 113}, {"atoms": "Si2–F4", "group": "F", "length_ang": 1.587, "bond_order": 0.66, "charge": -0.57, "hydrogen_bonds_accepted": 0, "angle_from_the_leaving_atom": 110}, {"atoms": "Si2–F8", "group": "FH", "length_ang": 3.278, "bond_order": 0, "charge": -0.58, "hydrogen_bonds_accepted": 1, "angle_from_the_leaving_atom": 69}]}], "net_reaction": {"about": "That bond's reaction with the neutral reagent, between separate molecules in the continuum with no explicit water, each at 1 mol/L but for water, which is pure. Against eight measured equilibria, ωB97M-V's net reactions are 28 kJ/mol (109%) too favourable for the four in which HF replaces a borate's OH, and 6 (47%) off on average for the rest.", "smiles": "F[Si](F)(F)O[SiH3] + O >> O[SiH3] + O[Si](F)(F)F", "free_energy_at_25_C_kJ_per_mol": {"ωB97M-V": 1.5, "PBE0-D3(BJ)": 1.7, "r²SCAN-D4": 0.1, "LC-ωPBE-D3(BJ)": 3.7, "CCSD(T)": 4.0, "ωB97M-V in C-PCM": 2.2}, "energy_without_thermal_terms_by_ωB97M-V_kJ_per_mol": 16.2}, "other_saddles_or_held_points": {"about": "These are the structures' own B3LYP-D4 energies, with no thermal terms, above the reactants' complex. None is on the paths above.", "list": [{"between": ["intermediate 1", "an adduct"], "is_a_saddle": true, "energy_kJ_per_mol": 3.1, "changing_bonds_ang": ["Si–O 2.91"]}, {"between": ["an adduct", "an adduct"], "is_a_saddle": true, "energy_kJ_per_mol": 5.5, "changing_bonds_ang": ["O–H 1.21", "F–H 1.13", "F–H 1.59", "O–H 1.21", "O–H 1.20"]}, {"between": ["the products' complex", "an adduct"], "is_a_saddle": true, "energy_kJ_per_mol": 20.6, "changing_bonds_ang": ["Si–O 2.76"]}]}, "starts_in_the_search": 8492, "doubts": ["Some of these results are doubtful; see the notes after them."], "series": ["Si–OSiH₃, with OH or F on the centre, in which what changes is the number of F groups on the centre", "Si–OSiH₃, with F or OSiH₃ on the centre, in which what changes is the number of OSiH₃ groups on the centre", "SiF₃ bound to another Si through O, in which what changes is the group that leaves", "Si–OSiH₃, with F or CH₃ on the centre, in which what changes is the number of CH₃ groups on the centre", "SiF₃ bound to SiH₃ through a bridge, in which what changes is the bridge", "SiF₃–OSiH₃ with each etchant"], "structures_ang": {"the separate cluster": ["F -0.840 -1.371 2.127", "Si -1.008 -0.107 1.184", "F -0.867 1.173 2.108", "F -2.503 -0.129 0.655", "O 0.038 -0.112 0.014", "Si 1.081 0.096 -1.262", "H 1.416 1.532 -1.351", "H 0.395 -0.367 -2.486", "H 2.287 -0.714 -0.989"], "the reactants' complex": ["F -0.717 0.095 1.359", "Si -0.943 1.654 1.188", "F -2.016 1.912 0.050", "F -1.675 2.097 2.532", "O 0.383 2.499 1.045", "Si 1.761 2.943 0.221", "O 1.101 -2.723 0.888", "F 2.096 -1.257 -0.730", "O -1.978 -1.073 -1.573", "O -1.484 -2.934 0.347", "O 0.184 0.604 -1.284", "H 2.370 4.033 1.013", "H 1.394 3.431 -1.125", "H 2.679 1.789 0.143", "H 0.118 -2.815 0.701", "H 1.170 -2.348 1.780", "H 1.669 -1.881 -0.022", "H -2.776 -0.556 -1.381", "H -1.231 -0.430 -1.499", "H -1.709 -3.799 -0.028", "H -1.703 -2.274 -0.363", "H 0.925 -0.026 -1.147", "H 0.383 1.059 -2.116"], "saddle 1": ["F -1.982 -2.921 -1.794", "Si -1.566 -1.975 -0.560", "F -1.185 -3.060 0.537", "F -2.952 -1.263 -0.242", "O -0.404 -1.044 -1.095", "Si 0.725 -0.441 -2.145", "O -1.553 1.910 0.770", "F 2.663 1.230 1.151", "O 1.632 -0.869 1.718", "O -1.013 -0.601 1.493", "O 0.856 2.930 -0.011", "H 0.679 -1.223 -3.401", "H 2.052 -0.560 -1.507", "H 0.396 0.976 -2.406", "H -1.235 0.347 1.268", "H -2.140 1.901 -0.002", "H 1.885 -1.557 1.082", "H 2.224 0.327 1.377", "H 0.638 -0.786 1.649", "H -1.522 -0.814 2.290", "H -0.700 2.295 0.443", "H 0.964 2.871 -0.972", "H 1.537 2.327 0.358"], "intermediate 1": ["F -0.645 0.440 -1.800", "Si 0.156 -0.856 -1.109", "F 1.106 -2.082 -0.442", "F 0.243 -1.590 -2.564", "O -1.129 -1.191 -0.112", "Si -1.402 -2.402 1.000", "O 3.359 -0.339 0.880", "F -1.464 2.973 0.498", "O -2.811 0.996 0.164", "O 1.040 2.731 -0.509", "O 1.361 0.256 -0.593", "H -2.774 -2.177 1.508", "H -0.436 -2.314 2.118", "H -1.316 -3.730 0.352", "H 3.588 -1.282 0.849", "H 4.163 0.125 0.595", "H -2.031 2.130 0.370", "H -2.235 0.206 0.025", "H -3.349 0.797 0.947", "H 1.061 3.143 -1.387", "H 0.127 2.883 -0.168", "H 1.222 1.301 -0.604", "H 2.168 -0.020 -0.019"], "saddle 2": ["F -2.187 -0.668 0.962", "Si -0.591 -0.849 1.474", "F 1.002 -1.162 1.956", "F -1.119 -1.709 2.761", "O -0.390 0.799 1.594", "Si 0.752 1.745 2.341", "O -0.216 -1.574 -0.025", "F 1.626 1.211 -1.764", "O -1.806 -0.792 -2.061", "O 1.963 -1.266 -1.016", "O -0.666 1.560 -1.197", "H 2.056 1.651 1.645", "H 0.255 3.138 2.263", "H 0.906 1.347 3.760", "H -0.881 -1.431 -0.750", "H 0.914 -1.466 -0.521", "H 0.615 1.382 -1.514", "H -2.770 -0.893 -2.000", "H -1.571 -1.088 -2.956", "H 1.928 -0.328 -1.360", "H 2.075 -1.849 -1.788", "H -1.161 0.793 -1.580", "H -0.736 1.449 -0.225"], "intermediate 2": ["F 0.017 -0.165 -1.370", "Si 0.732 -1.391 -0.464", "F 1.519 -2.620 0.425", "F 1.116 -2.183 -1.845", "O -0.731 -1.743 0.267", "Si -1.162 -2.938 1.344", "O 1.372 3.247 -1.930", "F -1.384 2.209 1.017", "O 1.116 2.212 0.401", "O -2.531 0.287 0.218", "O 1.767 -0.240 0.199", "H -2.615 -2.765 1.571", "H -0.443 -2.782 2.629", "H -0.906 -4.280 0.774", "H 2.199 3.748 -2.028", "H 1.417 2.552 -2.607", "H -1.897 1.355 0.647", "H 1.224 2.633 -0.530", "H 0.141 2.228 0.639", "H -2.870 0.443 -0.679", "H -1.879 -0.459 0.139", "H 2.399 -0.571 0.856", "H 1.400 1.224 0.329"], "saddle 3": ["F -2.008 -2.146 -0.929", "Si -1.351 -1.925 0.551", "F -0.330 -3.062 1.109", "F -2.658 -2.690 1.268", "O 0.056 -1.138 -0.286", "Si 0.240 -0.733 -1.912", "O -1.479 1.984 0.255", "F 2.531 1.816 1.003", "O 1.871 -0.684 1.240", "O -1.563 -0.521 1.407", "O 0.915 2.874 -0.368", "H 1.529 -0.012 -1.980", "H -0.870 0.142 -2.339", "H 0.291 -1.959 -2.736", "H -1.484 1.086 0.662", "H -0.003 2.509 -0.163", "H 2.643 -1.234 1.025", "H 2.164 0.268 1.164", "H 0.953 -0.910 0.433", "H -2.288 -0.543 2.051", "H -2.050 1.910 -0.524", "H 1.085 2.678 -1.303", "H 1.805 2.290 0.373"], "intermediate 3": ["F 0.200 1.769 -2.589", "Si 0.962 0.808 -1.520", "F 2.167 0.453 -2.601", "F 2.005 1.484 -0.477", "O -0.396 1.376 -0.313", "Si -1.915 2.046 -0.662", "O 0.521 -0.755 -1.318", "F 0.376 -1.924 2.160", "O 1.907 -2.378 0.384", "O -0.002 0.781 2.093", "O -1.599 -1.483 0.146", "H -2.555 1.239 -1.719", "H -1.738 3.447 -1.095", "H -2.671 1.976 0.604", "H -0.309 -0.968 -0.805", "H 0.776 1.234 2.456", "H -1.126 -1.763 0.952", "H 1.552 -1.822 -0.355", "H 2.799 -2.041 0.570", "H 1.083 -2.132 1.412", "H 0.180 -0.180 2.187", "H -2.003 -2.294 -0.200", "H -0.213 1.127 0.691"], "saddle 4": ["F -2.013 -1.814 -1.546", "Si -1.878 -0.314 -1.023", "F -3.070 0.401 -1.833", "F -2.407 -0.164 0.471", "O -0.205 -1.632 0.350", "Si 0.441 -3.086 -0.128", "O -0.583 3.061 -0.161", "F 1.290 0.058 1.715", "O -0.600 0.534 -1.452", "O -0.086 1.920 2.119", "O 1.915 0.407 -0.892", "H 0.927 -3.003 -1.527", "H -0.615 -4.119 -0.036", "H 1.574 -3.433 0.765", "H -0.561 2.304 -0.783", "H 0.117 3.662 -0.461", "H -0.254 2.410 1.242", "H 0.349 -1.037 0.916", "H 0.375 0.358 -1.231", "H 0.349 2.546 2.722", "H 0.615 1.002 1.931", "H 2.419 -0.345 -1.240", "H 1.899 0.284 0.083"], "the products' complex": ["F 0.327 0.748 -4.258", "Si 0.815 0.547 -2.711", "F -0.620 -0.243 -2.342", "F 2.281 1.320 -3.070", "O -0.763 -1.322 0.974", "Si -1.323 -2.133 2.320", "O -0.268 2.564 2.467", "F 0.846 -2.560 -0.776", "O 0.429 1.721 -1.572", "O -1.067 1.193 0.442", "O 1.652 -0.865 -2.300", "H -0.190 -2.591 3.159", "H -2.141 -3.302 1.916", "H -2.147 -1.148 3.053", "H 0.533 2.192 2.871", "H -0.174 -1.784 0.330", "H -0.743 1.725 1.255", "H 1.094 2.414 -1.437", "H -0.476 1.427 -0.359", "H -0.926 2.576 3.181", "H -0.945 0.203 0.643", "H 1.186 -1.864 -1.430", "H 2.620 -0.817 -2.355"], "saddle 5": ["F -2.734 -1.344 -0.879", "Si -2.238 0.144 -0.535", "F -3.336 0.944 -1.430", "F -2.724 0.690 0.892", "O -0.881 -1.033 0.773", "Si -0.916 -2.681 1.081", "O 1.529 -0.421 -1.284", "F 0.457 0.691 2.190", "O -0.889 0.737 -1.183", "O 0.658 2.468 0.633", "O 2.946 1.861 -0.569", "H 0.132 -2.963 2.088", "H -0.636 -3.398 -0.181", "H -2.248 -3.065 1.601", "H 1.672 -0.845 -2.145", "H 1.700 -1.118 -0.630", "H 0.561 1.513 1.501", "H -0.345 -0.437 1.366", "H -0.023 0.248 -1.139", "H 0.010 2.231 -0.060", "H 1.549 2.351 0.186", "H 2.576 1.026 -0.939", "H 3.179 2.402 -1.340"], "intermediate 4": ["F -1.187 -0.721 1.393", "Si -0.181 0.579 1.819", "F -1.010 0.723 3.216", "F 0.858 1.816 2.320", "O -0.631 1.416 0.459", "Si -0.178 2.918 -0.108", "O -1.600 -0.044 -1.700", "F 1.109 -0.436 1.730", "O 0.272 -1.790 -1.730", "O -0.482 -3.133 0.326", "O 2.358 -0.542 -0.853", "H -0.530 3.977 0.863", "H -0.940 3.117 -1.361", "H 1.273 2.946 -0.401", "H -2.465 -0.461 -1.561", "H -1.401 0.438 -0.864", "H -0.727 -2.354 0.870", "H 0.024 -2.405 -0.946", "H 1.109 -1.281 -1.434", "H 0.231 -3.576 0.812", "H -0.491 -1.098 -1.774", "H 2.171 -0.461 0.101", "H 2.418 0.371 -1.177"], "held point 1": ["F -1.501 0.340 -0.810", "Si -0.659 1.457 -1.552", "F -0.020 0.788 -2.841", "F -1.716 2.515 -2.084", "O 0.402 2.158 -0.625", "Si 1.890 2.404 0.082", "O -1.079 1.126 2.312", "F 1.550 -0.685 -0.420", "O 0.115 -2.545 -1.841", "O 0.301 -1.079 1.552", "O -1.395 -2.849 0.443", "H 1.982 3.857 0.341", "H 2.949 1.982 -0.857", "H 1.954 1.655 1.351", "H -1.913 1.203 1.822", "H -1.346 1.090 3.244", "H -0.355 -2.110 -2.569", "H 0.995 -0.835 0.492", "H 0.687 -1.847 -1.455", "H -0.374 -1.753 1.259", "H -0.213 -0.273 1.827", "H -0.928 -2.837 -0.430", "H -1.325 -3.763 0.758"]}, "notes_on_the_results": {"doubts": ["A side branch leads to intermediate 4, with another of the molecules bound to the centre. By our calculation of a like case, in which that molecule is the etchant, breaking the named bond from there, or one like it, is easier than returning to the path. That rival reaction may well be the main one, and the barrier leaves its branch out."]}, "run_times": ["search by a learned potential (OrbMol-v2) plus a model of solvation, 3 runs (14 to 23 atoms): 142 to 1,347 s each on 16 vCPUs (AMD EPYC, Intel Xeon).", "convergence of saddles, with the descents to their ends, by B3LYP-D4 in C-PCM water, in PySCF, 9 runs (23 atoms): 271 to 1,124 s each on 8 vCPUs (AMD EPYC, Intel Xeon).", "relaxation of the lowest candidates by B3LYP-D4 in C-PCM water, in PySCF, 7 runs (23 atoms): 252 to 544 s each on 8 vCPUs (AMD EPYC, Intel Xeon).", "vibrations by B3LYP-D4 in C-PCM water, in PySCF, 12 runs (23 atoms): 446 to 777 s each on 16 vCPUs (AMD EPYC, Intel Xeon).", "def2-TZVPD single points in PySCF, in four functionals in SMD water, and in ωB97M-V also in C-PCM and a vacuum, 20 runs (3 to 23 atoms): 18 to 1,455 s each on 4 vCPUs (AMD EPYC).", "search by a learned potential (OrbMol-v2) plus a model of solvation, 4 runs (3 to 9 atoms): 10 to 175 s each on 4 vCPUs (AMD EPYC).", "relaxation of the lowest candidates by B3LYP-D4 in C-PCM water, in PySCF, 6 runs (3 to 14 atoms): 16 to 144 s each on 4 vCPUs (AMD EPYC).", "vibrations by B3LYP-D4 in C-PCM water, in PySCF, 6 runs (3 to 14 atoms): 7 to 233 s each on 4 vCPUs (AMD EPYC)."]}